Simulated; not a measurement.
{"formula": "Y8IrIn3", "space_group": "P6_3mc", "property": "electric field gradients and quadrupole couplings", "method": {"name": "r²SCAN", "program": "dft", "known_error": "These runs use's own PAW data, which differ from the ground state's."}, "notes": ["The gradients are for atoms at rest. Vzz is the tensor's principal value of largest size. A coupling is the size of eQVzz/h, for the isotope's tabulated quadrupole moment Q (Stone, IAEA, INDC(NDS)-0833, 2021). A site's number counts its element's sites in the structure's order.", "Spin–orbit coupling is left out, which can move the gradients at and beside Ir and In. In our tests it moved some heavy elements' by next to nothing, and Bi's in Bi₂Se₃ by over half."], "caution": "Some of these results are doubtful; see the notes after them.", "structure": {"cell": {"a": 10.398, "c": 7.155}, "sites": [["Y", "2a", 0, 0, 0], ["Y", "2b", "1/3", "2/3", 0.1017], ["Y", "6c", 0.1759, 0.8241, 0.7781], ["Y", "6c", 0.465, 0.535, 0.4849], ["Ir", "2b", "1/3", "2/3", 0.7111], ["In", "6c", 0.1636, 0.8364, 0.2346]], "relaxed_in": "r²SCAN", "starting_structure": "a guess, made by putting other elements into another crystal's structure, and relaxing or resizing it with learned potentials"}, "values": {"sites": {"Y1": {"Vzz_1e21_V_per_m2": -5.51, "asymmetry": 0.0}, "Y2": {"Vzz_1e21_V_per_m2": -3.12, "asymmetry": 0.0}, "Y3": {"Vzz_1e21_V_per_m2": -6.47, "asymmetry": 0.53}, "Y4": {"Vzz_1e21_V_per_m2": -6.42, "asymmetry": 0.43}, "Ir": {"Vzz_1e21_V_per_m2": 9.38, "asymmetry": 0.0, "Vzz_axis": "along c (towards a neighbouring Y)", "isotope": "191Ir", "quadrupole_coupling_size_MHz": 185, "highest_NQR_line_MHz": 92.5}, "In": {"Vzz_1e21_V_per_m2": 5.84, "asymmetry": 0.79, "isotope": "115In", "quadrupole_coupling_size_MHz": 109, "highest_NQR_line_MHz": 17.2}}}, "ground_state": {"method": "r²SCAN", "program": "dft", "energy_above_hull_meV_per_atom": 0, "magnetic_order": "none"}, "notes_on_the_results": {"notes": ["By Löwdin's projections in the DFT code, Ir's d orbitals hold 7.98 electrons, and dxy + dx²−y² − (dxz + dyz)/2 − dz² is −0.03, with z along the axis of Vzz. These counts move charge from anions to cations, so they compare only between sites with like neighbours, and to about 0.03 electron. A positive imbalance makes Vzz more positive, but uneven p orbitals, which aren't counted, often outweigh it.", "The gradient at Ir is less sure than the known error says.", "At Y1, Y2, Y3, Y4 and In, a coarser mesh of k-points may change the gradient by up to a quarter, or by 0.04 × 10²¹ V/m² where it is small.", "The remaining notes are on the crystal's structure and ground state.", "The ground state's bands, in r²SCAN, touch or overlap only slightly, and that functional can close a real gap."]}, "run_times": {"this_property": ["r²SCAN single point with electric field gradients (24 atoms, 324 k-points): 88 s on 4 vCPUs (Intel Xeon).", "r²SCAN single point with electric field gradients on a coarser k-mesh as a check (24 atoms, 175 k-points): 2.5 min on 4 vCPUs (Intel Xeon).", "r²SCAN single point (24 atoms, 175 k-points): 34 s on 16 vCPUs (AMD EPYC).", "Together these used 25 vCPU-minutes."]}}